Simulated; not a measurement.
{"formula": "Cu2SiSe0.75S2.25", "space_group": "Cc", "property": "random alloy", "of": {"alloy": "Cu2Si(Se1-xSx)3", "x": 0.75}, "method": {"name": "r²SCAN on a special quasirandom cell of 96 atoms, at 0 K and without the entropy of mixing; the gap is HSE06's without spin–orbit coupling, self-consistent on one k-point, plus what a dense mesh adds in the end members, and with degenerate band edges averaged", "program": "The DFT code, and icet 4.0 for the arrangement", "known_error": "In our tests on 80 compounds of Cu or Ag, HSE06 missed the measured gap by 0.35 eV on average, and was usually too narrow; in 15 alloys, mostly of tetrahedral semiconductors, its bowing was 0.2 eV off on average."}, "notes": ["A point with no name holds a band edge of an end member, and in the alloy may lie on a valley's slope.", "The distances are means over each shared site's 4 nearest atoms.", "Se is spread evenly over 3 kinds of site, though real atoms may prefer one.", "The formation energy is relative to fcc Cu, diamond Si, trigonal Se and orthorhombic S₈.", "Coordinates of k are in the reciprocal axes of the conventional cell."], "caution": "Some of these results are doubtful; see the notes after them.", "structure": {"cell": {"a": 6.399, "b": 11.257, "c": 6.383, "beta": 108.37}, "sites": [["Cu", "4a", 0, 0.0876, 0], ["Cu", "4a", 0.0023, 0.2544, 0.4976], ["Si", "4a", 0.0231, 0.4154, 0.0207], [{"Se": 0.25, "S": 0.75}, "4a", 0.3748, 0.4158, 0.1181], [{"Se": 0.25, "S": 0.75}, "4a", 0.3874, 0.0767, 0.1439], [{"Se": 0.25, "S": 0.75}, "4a", 0.3835, 0.2392, 0.6191]], "relaxed_in": "r²SCAN", "starting_structure": "one between the relaxed Cu2SiSe3 and Cu2SiS3, both begun in the structure of Cu2SiSe3, which is a calculated one from the Materials Project"}, "values": {"band_gap_eV": 2.13, "band_gap_with_spin_orbit_eV": 2.12, "gap_type": null, "valence_top_at": "Γ", "conduction_bottom_at": "Γ", "gaps_to_the_conduction_edge_at_other_points_eV": {"zone-boundary point k = (0, 1, 0)": 2.37, "zone-boundary point k = (0.5, 0.5, −0.5)": 2.46, "near k = (0.6, 0, −0.59)": 2.53}, "bowing_at_this_x_eV": 0.34, "end_members_gaps_in_this_structure_eV": {"Cu2SiSe3": 1.4, "Cu2SiS3": 2.46}, "mixing_energy_meV_per_atom": 6.7, "interaction_parameter_eV_per_shared_site": 0.072, "formation_energy_eV_per_atom": -0.495, "density_g_per_cm3": 4.36, "volume_Å3_per_atom": 18.18, "volume_above_vegards_law_percent": -0.1, "mean_nearest_neighbour_distances_Å": {"Cu–Se": 2.42, "Cu–S": 2.29, "Si–Se": 2.29, "Si–S": 2.18}}, "ground_state": {"method": "r²SCAN", "program": "dft", "energy_above_hull_meV_per_atom": 17}, "notes_on_the_results": {"notes": ["The direct and indirect gaps are too close to tell which is the smaller.", "Among measured and predicted phases the hull is of Cu2SiSeS2 (Cc), Cu5Si2S7 (C2), SiS2 (Ibam) and Cu4Si (P2_13), and lies 10 meV per atom below the end members in this structure, from which the mixing energy is taken.", "The structure is the supercell's average, in Cu2SiSe3's symmetry, and the atoms lie up to 0.21 Å from its sites. A learned potential took the relaxation's first steps, and DFT finished it.", "The Cu₅Si₂S₇ on the hull lies 8 meV per atom below a measured form, which is in space group Cc (COD 2107232)."]}, "run_times": {"this_property": ["r²SCAN single point, 3 runs (12 atoms): from 42 s (180 k-points) to 62 s (192 k-points) on 4 vCPUs (Intel Xeon), summing to 2.5 min.", "r²SCAN relaxation (12 atoms, 80 k-points, 4 steps): 22 s on 4 vCPUs (AMD EPYC 9R45).", "r²SCAN single point with band energies, 2 runs (12 atoms, 96 k-points): 18 s (bands at 5 k-points) and 78 s (bands at 150 k-points) on 4 vCPUs.", "The learned potential PET-MAD, first guess at the structure, which DFT may not use (12 atoms): 15 s on 4 vCPUs (Intel Xeon).", "r²SCAN single point, 4 runs (12 atoms): from 15 s to 31 s (both of those: 64 k-points) on 4 vCPUs (AMD EPYC), summing to 89 s.", "r²SCAN relaxation (12 atoms, 45 k-points, 5 steps): 20 s on 4 vCPUs (AMD EPYC).", "r²SCAN relaxation (96 atoms, 2×2×2 k-mesh, 4 steps): 87 s on 16 vCPUs (AMD EPYC).", "r²SCAN single point with band energies, 2 runs: 12 s (12 atoms, 45 k-points, bands at 118 k-points) and 67 s (96 atoms, 1 k-point, bands at 7 k-points) on 16 vCPUs (AMD EPYC).", "r²SCAN single point with band energies, 3 runs (12 atoms): from 7 s (8 k-points, bands at 5 k-points) to 15 s (45 k-points, bands at 22 k-points) on 4 vCPUs (AMD EPYC), summing to 33 s.", "The learned potential PET-MAD, relaxations of the shaken end members, with the choice of their supercell (96 atoms): 79 s on 4 vCPUs (AMD EPYC).", "HSE06 single point with band energies, 4 runs (12 atoms, bands at 5 k-points): from 21 s (8 k-points) to 61 s (4×4×4 k-mesh) on 16 vCPUs (AMD EPYC), summing to 2.5 min.", "icet and the learned potential PET-MAD, search for a special quasirandom structure, and its relaxation to start DFT from (96 atoms): 93 s on 4 vCPUs (AMD EPYC).", "r²SCAN+SOC single point with band energies, 2 runs (12 atoms, 8 k-points, bands at 5 k-points): 20 to 34 s each on 4 vCPUs (AMD EPYC).", "HSE06 single point with unfolded bands (96 atoms, 1 k-point, bands at 5 k-points): 63 min on 16 vCPUs (AMD EPYC).", "Together these used 19 vCPU-hours.", "Its runs, timed or not, include those on its pure end members."]}}